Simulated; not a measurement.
{"guest": "As", "face": "RhAl(110)", "about": "As in place of Rh, from the face inwards. That bears on whether it gathers at the face of a growing film of RhAl, or is buried in it. The face was cut from the crystal with a = 2.99 Å, with Al and Rh outermost.", "method": "Plane-wave PAW DFT in VASP 6.6.1, with its usual datasets at 450 eV. rev-vdW-DF2 made the structures, from the proposals of the learned potential PET-MAD. RPBE, BEEF-vdW and r²SCAN+rVV10 are single points on those, with all lengths scaled to each one's own lattice. The face is an ideal one, in a small cell with no other defect, and energies are electronic unless they say otherwise. The slab is Al36Rh36, 10.7 Å thick with its lowest 24 atoms held, in a cell of 0.76 nm² by 24.1 Å. Its k-mesh is 3×3 for structures and 4×4 shifted for energies, which are extrapolated from a Gaussian smearing of 0.2 eV, and have a dipole correction. The slab's runs have no spin, and each state was tested for a magnet from one start in rev-vdW-DF2. Against rev-vdW-DF2's, lengths are +1.1% in RPBE, +0.7% in BEEF-vdW, -0.5% in r²SCAN+rVV10. The guest is counted from AsH3 less 3/2 H2, in the gas, and the atom that it replaces from solid Rh, which needn't be in equilibrium with this compound.", "search": "One Rh atom was replaced in each of 3 of its planes. At each site, PET-MAD relaxed 32 starts up to 1.5 Å off the site, and DFT the lowest one or two that stayed within 2.4 Å of it and left the other atoms on theirs. Any structure in which whole planes of the film had slid was set aside, even if lower, since these values are for the unfaulted film. The guest may be lower between the atoms, on top of the face, or where a neighbour has filled the site, none of which is sought here, and nor is any barrier.", "known_errors": ["Our check against measurements, mostly quoted ones, had only lone atoms in pure metals, with no halogen and only two on a lattice site. It added the interstitials' zero-point energies. For the deepest H's energy against the enthalpy of solution in the bulk, in 14 cases (H), rev-vdW-DF2 was off by a mean 0.11 eV (24% of their mean size), and by 21% in the changes between them, which met our mark. The first figure is 42% in RPBE, 52% in BEEF-vdW and 23% in r²SCAN+rVV10. For the face's state against the deepest, beside the enthalpy of segregation, in 15 cases (C, S, Si and H), rev-vdW-DF2 was off by a mean 0.29 eV (23% of their mean size), and by 56% in the changes between them, which missed our mark. The first figure is 25% in RPBE, 25% in BEEF-vdW and 30% in r²SCAN+rVV10. Those on a lattice site were off by 0.70 eV (50%) and 0.75 eV (79%), against measurements that we had marked beforehand as weak.", "In random samples, the differences between a case's states and tops moved by a mean 0.01 eV (1% of their mean size) and at most 0.10 eV, in 174 cases, with two more k-points each way in rev-vdW-DF2. Lone atoms' formation energies then moved by a mean 0.01 eV (1% of their mean size) and at most 0.14 eV, in 171 cases. The Bader charges' grid wasn't tested.", "Our DFT code, a second code with its own datasets, differed on the energies between states and tops by a mean 0.02 eV (1% of their mean size) and at most 0.14 eV, in 122 cases, and in r²SCAN+rVV10 by a mean 0.02 eV (1% of their mean size) and at most 0.15 eV, in 122 cases. It didn't repeat the formation energies.", "On lattice sites, a larger slab moved those differences in rev-vdW-DF2 by a mean 0.11 eV (13% of their mean size) and at most 0.53 eV, in 18 cases, and the formation energies by a mean 0.09 eV (5% of their mean size) and at most 0.59 eV, in 20 cases.", "Between the atoms, a larger slab moved those differences in rev-vdW-DF2 by a mean 0.08 eV (4% of their mean size) and at most 0.37 eV, in 9 cases, and the formation energies by a mean 0.05 eV (4% of their mean size) and at most 0.20 eV, in 9 cases.", "With three times the starts, on the same potential, 1 of 119 states and 1 of 15 tops were new or over 0.05 eV lower."], "sites": [{"site_under_the_outermost_atoms_Å": 0.2, "the_guest_lies": "beside or over the vacancy, rather than in it", "formation_energy_eV": {"rev-vdW-DF2": 0.5, "RPBE": 1.01, "BEEF-vdW": 0.76, "r²SCAN+rVV10": 0.79, "range": "0.51 eV, 67% of their mean size", "signs": "agree"}, "energy_over_that_at_4.3_Å_eV": {"rev-vdW-DF2": -2.51, "RPBE": -2.42, "BEEF-vdW": -2.42, "r²SCAN+rVV10": -2.84, "range": "0.42 eV, 16% of their mean size", "signs": "agree"}, "in_rev-vdW-DF2": {"move_off_the_site_Å": 1.67, "height_over_the_clean_face's_outermost_atoms_Å": 1.26, "nearest_neighbours_Å": {"Rh": [2.52], "Al": [2.59, 2.6]}, "bader_charge_e": -0.8, "largest_move_of_a_film_atom_Å": 0.1, "it_and_its_neighbours_Å": "As 0.00 0.00 1.26; Rh 0.69 -1.99 -0.12; Al 2.27 0.09 0.02; Al -1.83 -1.36 0.02"}}, {"site_under_the_outermost_atoms_Å": 2.3, "the_guest_lies": "in the site", "formation_energy_eV": {"rev-vdW-DF2": 2.17, "RPBE": 2.71, "BEEF-vdW": 2.45, "r²SCAN+rVV10": 2.75, "range": "0.58 eV, 23% of their mean size", "signs": "agree"}, "energy_over_that_at_4.3_Å_eV": {"rev-vdW-DF2": -0.84, "RPBE": -0.72, "BEEF-vdW": -0.72, "r²SCAN+rVV10": -0.88, "range": "0.16 eV, 20% of their mean size", "signs": "agree"}, "in_rev-vdW-DF2": {"move_off_the_site_Å": 0.46, "height_over_the_clean_face's_outermost_atoms_Å": -1.8, "nearest_neighbours_Å": {"Rh": [2.6, 2.61, 2.89, 3.07], "Al": [2.66, 2.67, 2.7, 2.71, 2.75, 2.77, 2.87, 2.92]}, "bader_charge_e": -0.74, "largest_move_of_a_film_atom_Å": 0.48, "it_and_its_neighbours_Å": "As 0.00 0.00 -1.80; Rh -1.93 -0.62 -0.17; Rh 1.90 0.73 -0.17; Al -1.57 -2.12 -2.18; Al 2.56 -0.65 -2.18; Al 1.50 2.21 -2.18; Al -2.57 0.78 -2.18; Al 0.52 -1.48 0.46; Al -0.56 1.59 0.40; Al 0.47 -1.32 -4.31; Rh 0.95 -2.70 -2.22; Al -0.51 1.45 -4.28; Rh -1.01 2.87 -2.23"}}, {"site_under_the_outermost_atoms_Å": 4.3, "the_guest_lies": "in the site", "formation_energy_eV": {"rev-vdW-DF2": 3.01, "RPBE": 3.43, "BEEF-vdW": 3.18, "r²SCAN+rVV10": 3.63, "range": "0.62 eV, 19% of their mean size", "signs": "agree"}, "in_rev-vdW-DF2": {"move_off_the_site_Å": 0.26, "height_over_the_clean_face's_outermost_atoms_Å": -4.07, "nearest_neighbours_Å": {"Al": [2.63, 2.64, 2.67, 2.68, 2.68, 2.69, 2.81, 2.81], "Rh": [2.75, 2.75, 2.95, 2.99, 3.19, 3.19]}, "bader_charge_e": -0.95, "largest_move_of_a_film_atom_Å": 0.24, "it_and_its_neighbours_Å": "As 0.00 0.00 -4.07; Al 0.52 -1.48 -1.96; Al -0.53 1.51 -1.97; Al -1.54 -2.16 -4.31; Al 1.53 2.18 -4.31; Al 2.58 -0.71 -4.31; Al -2.58 0.74 -4.31; Rh -1.95 -0.67 -2.25; Rh 1.94 0.70 -2.25; Al 0.49 -1.39 -6.46; Al -0.50 1.42 -6.45; Rh 0.98 -2.77 -4.29; Rh -1.00 2.81 -4.29; Rh -2.02 -0.70 -6.44; Rh 2.01 0.73 -6.44"}}], "doubts": ["Some of these results are doubtful; see the notes after them."], "notes_on_the_results": {"doubts": ["The state at 2.3 Å isn't the lowest that was found. A structure with one of the film's atoms moved by over 1.5 Å lies 0.04 eV lower, in rev-vdW-DF2 on the structures' mesh, and such structures weren't sought for themselves."]}, "run_times": ["rev-vdW-DF2 single points on a crystal at several volumes in VASP, 2 runs (1 to 2 atoms): 361 to 419 s each on 16 vCPUs (AMD EPYC).", "RPBE single points on a crystal at several volumes in VASP, 2 runs (1 to 2 atoms): 27 to 28 s each on 16 vCPUs (AMD EPYC, Intel Xeon).", "BEEF-vdW single points on a crystal at several volumes in VASP, 2 runs (1 to 2 atoms): 242 to 402 s each on 16 vCPUs (AMD EPYC, Intel Xeon).", "r²SCAN+rVV10 single points on a crystal at several volumes in VASP, 2 runs (1 to 2 atoms): 82 to 111 s each on 16 vCPUs (AMD EPYC).", "a search with the learned potential PET-MAD, 4 runs (72 atoms): 46 to 67 s each on 16 vCPUs (AMD EPYC, Intel Xeon).", "rev-vdW-DF2 relaxation of a slab in VASP, with the learned potential PET-MAD choosing the steps, 7 runs (72 atoms): 749 to 1,613 s each on 16 vCPUs (AMD EPYC).", "rev-vdW-DF2 single point on a slab in VASP, with Bader's charges by critic2, 4 runs (72 atoms): 408 to 819 s each on 16 vCPUs (AMD EPYC, Intel Xeon).", "RPBE, BEEF-vdW and r²SCAN+rVV10 single points on a slab in VASP, 4 runs (72 atoms): 2,636 to 4,085 s each on 16 vCPUs (AMD EPYC, Intel Xeon).", "rev-vdW-DF2 test for spin in VASP, 4 runs (72 atoms): 2,634 to 9,857 s each on 16 vCPUs (AMD EPYC).", "rev-vdW-DF2 relaxation of a molecule, and its single points in four functionals, in VASP, 2 runs (2 to 4 atoms): 132 to 254 s each on 16 vCPUs (AMD EPYC)."]}